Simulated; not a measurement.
{"formula": "Ba2AuBi5", "space_group": "I4mm", "property": "Mössbauer parameters", "of": {"nucleus": "197Au"}, "method": {"name": "r²SCAN+rVV10", "program": "dft", "known_error": "Those of linear gold(I) were 11 to 38% too small, and those of square-planar gold(III) up to 1.9 mm/s off, most of all where the measured one is near zero."}, "notes": ["Spin–orbit coupling is left out, which can move the gradients at and beside Au and Bi. In our tests it moved some heavy elements' by next to nothing, and Bi's in Bi₂Se₃ by over half.", "The line was fitted to shifts from −1.47 to +2.45 mm/s, so one outside that range may be further off."], "structure": {"cell": {"a": 7.182, "c": 10.538}, "sites": [["Ba", "4b", 0, 0.5, 0], ["Au", "2a", 0, 0, 0.1566], ["Bi", "2a", 0, 0, 0.4793], ["Bi", "8c", 0.2335, 0.2335, 0.7479]], "relaxed_in": "r²SCAN+rVV10", "starting_structure": "a calculated one from the Alexandria database"}, "values": {"sites": {"Au": {"isomer_shift_mm_per_s": null, "quadrupole_splitting_mm_per_s": 1.95, "Vzz_1e21_V_per_m2": 18.3, "asymmetry": 0, "Vzz_axis": "along c"}}}, "ground_state": {"method": "r²SCAN+rVV10", "program": "dft", "energy_above_hull_meV_per_atom": 122, "magnetic_order": "none"}, "notes_on_the_results": {"notes": ["The parameters are for atoms at rest. Velocities are for the γ ray of 77.3 keV. The splitting has the sign of eQVzz, for the ground level's tabulated quadrupole moment Q of +547 mb (Stone, IAEA, INDC(NDS)-0833, 2021).", "At Au the isomer shift comes out as +2.94 mm/s.", "By Löwdin's projections in the DFT code, Au's d orbitals hold 9.69 electrons, and dxy + dx²−y² − (dxz + dyz)/2 − dz² is −0.09, with z along the axis of Vzz. These counts move charge from anions to cations, so they compare only between sites with like neighbours, and to about 0.03 electron. A positive imbalance makes Vzz more positive, but uneven p orbitals, which aren't counted, often outweigh it.", "The isomer shift is against a source in Pt, from the density at the nucleus by a straight line that is fitted to the measured shifts of 12 sites. It misses those by nearly a fifth of their range, so the shift isn't given as a value."]}, "run_times": {"this_property": ["r²SCAN+rVV10 single point with electric field gradients (8 atoms, 1,568 k-points): 2.0 min on 4 vCPUs (Intel Xeon).", "r²SCAN+rVV10 single point with electric field gradients on a coarser k-mesh as a check (8 atoms, 9×9×9 k-mesh): 48 s on 4 vCPUs (Intel Xeon).", "r²SCAN+rVV10 single point (8 atoms, 7×7×7 k-mesh): 50 s on 4 vCPUs (Intel Xeon).", "Together these used 15 vCPU-minutes."]}}